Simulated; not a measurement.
{"film": "amorphous HfSiO₄", "guest": "Ge", "charge": "+2", "method": "Plane-wave PAW DFT in our DFT code, at Γ, in fixed periodic cells with one added atom of the guest. Many starts were proposed by a learned potential, and r²SCAN found every structure here, with a cutoff of 330 eV, coarse grids and a held total spin. Energies are single points at those structures, with a free spin and the program's search for lower electronic states, in r²SCAN, r²SCAN+rVV10 and PBEsol at 570 eV, and in HSE06 and DD-PBE0 at 510 eV. (The cutoffs are smooth, and the program's warnings quote their upper ends, 10% higher.) Another method may prefer another site, spin or path than r²SCAN's. DD-PBE0 is PBE0 with 1/ε∞ of exact exchange, here 0.33. A full shell with a wide gap was tested for a magnetic state only in r²SCAN. There is no spin–orbit coupling, and no thermal or zero-point term. A cell's highest filled and lowest empty Kohn–Sham levels are given where they lie at the guest, shifted for its images, which can put them outside the gap.", "cells": "The film is modelled by 6 periodic cells, with no surface, which were chosen from 8 for a low energy, a wide gap and few dangling bonds. First the learned potential PET-MAD-S 1.6 quenched them from the melt at a median rate of about 70 K/ps, with springs to keep hot anions from pairing. r²SCAN, in an earlier build of our DFT code, then aged each by keeping whichever of over 100 local disturbances lowered it, and r²SCAN+rVV10 relaxed it to zero stress. This record uses 3 of them.", "check_against_measurements": "This film and charge haven't been checked. In the method's main check, which it missed, singly charged ions' barriers in SiO₂ and As₂Se₃ were about a quarter too low. Six looser comparisons were from 56% too low to 31% too high, and four disputed or doubtful measurements were missed by factors of 2 to 9.", "known_errors": "Cells' barriers scatter by a median 21% of their mean. A missed chain leaves a barrier too high, and a missed site too low. Searched twice as hard from another seed, 11 barriers under 2.8 eV moved by a mean of 7% (37% at worst). Higher ones are usually too high: 11 moved by a mean of 12% (39% at worst), mostly downwards. The RPA, at r²SCAN's structures, differed from 113 full shells' barriers by a mean of 4%, and VASP's r²SCAN from 14 barriers by 1%. In cells four times as large, 9 barriers at charge +1 moved by a mean of 1.4%, and 3 other saddles weren't found again. Real films have rarer and deeper traps, and other defects, than a few small cells do.", "film_alone": {"atoms_in_a_cell": {"Hf": 18, "O": 72, "Si": 18}, "density_g_per_cm3": 5.52, "r²SCAN_permittivity_at_Γ_as_a_median_of_three_cells": {"static": 8.7, "optical": 3.03}, "gap_at_Γ_eV": {"r²SCAN": 4.81, "r²SCAN+rVV10": 4.77, "PBEsol": 4.25, "HSE06": 5.96, "DD-PBE0": 7.52}}, "definitions": "A cell's barrier is the highest top on the lowest chain of hops found that takes the guest from its lowest site to a site at least 10 Å away, and counts from the lowest site. The search, in r²SCAN, pulled the guest from the low sites in many directions, ran elastic bands between some of them, converged the saddles that mattered, and relaxed to both sides of each. The other methods were run only at the first site and r²SCAN's one or two highest tops, so they can miss their own highest. It's that atom's own barrier, with no field and no other defect. The charge is the whole cell's, and the barrier has no correction for its images. The film's strain energy is that of its atoms as they stand, with the guest taken away, over the untouched film. Its lasting change compares the last site with the first, each emptied and relaxed. Two of the film's atoms count as bonded up to 0.33 Å over their covalent radii's sum, unless both are Si, Ge, B or P and they share two or more N, O or C neighbours. A bond is listed as broken or made only if their distance also changes by over 0.5 Å, and a metal's contacts with metals, Si or Ge aren't listed.", "this_charge's_mean_energy_over_the_stablest_at_mid-gap_eV": {"r²SCAN": 0.0, "HSE06": 0.0}, "mean_barrier_eV": {"r²SCAN": 2.33, "r²SCAN+rVV10": 2.32, "PBEsol": 2.15, "HSE06": 2.38, "DD-PBE0": 2.41}, "methods_spread_percent_of_r²SCAN's": 11, "methods_agree_on_the_cells'_order": true, "rates": {"about": "log₁₀ of the rate a second of such a move, from each method's mean barrier, with an assumed prefactor of 10¹³ a second, no field, and the film and the charge unchanged. An error of 0.2 eV is 1.5 powers of ten at 400 °C.", "100 °C": {"r²SCAN": -18.5, "r²SCAN+rVV10": -18.3, "PBEsol": -16.0, "HSE06": -19.1, "DD-PBE0": -19.5, "r²SCAN's_slowest_and_fastest_cells": [-20.8, -16.0]}, "400 °C": {"r²SCAN": -4.4, "r²SCAN+rVV10": -4.4, "PBEsol": -3.1, "HSE06": -4.8, "DD-PBE0": -5.0, "r²SCAN's_slowest_and_fastest_cells": [-5.8, -3.1]}}, "by_cell": {"cell 1": {"search": "12 paths that a learned potential proposed, 182 pulls (7 of them drawing together atoms of the film that had lost a bond) and 10 bands met 103 sites and 35 converged saddles, in 8,152 force calls, of which the last 3,745 gained little or nothing.", "barrier_eV": {"r²SCAN": 2.51, "r²SCAN+rVV10": 2.51, "PBEsol": 2.35, "HSE06": 2.52, "DD-PBE0": 2.56}, "r²SCAN": {"lowest_site": {"film's_bonds_changed": {"broken": {"Hf–O": 2}, "made": {"Hf–O": 2}}, "neighbours_Å": "O 1.94, O 2.02, O 2.27", "guest's_Bader_charge_e": 1.45, "cell's_moment_μB": 0, "film's_strain_energy_eV": 2.21, "atoms_within_3.6_Å_of_the_guest_xyz": "O 1.79 -0.51 -0.57; O 0.24 -1.68 1.10; O 0.38 1.26 1.85; O -0.17 0.18 -2.67; O -2.70 -0.58 0.07; Hf 2.35 -2.10 0.75; O -2.43 1.21 -1.87; O 1.13 2.94 -1.13; Si 1.66 0.79 2.81; Si 3.06 0.24 -1.38; O 2.59 -0.41 2.12; Si -0.87 -2.64 1.92; Si -0.64 2.61 2.10; Si -1.33 1.26 -3.04; O -2.17 2.36 1.63"}, "highest_top": {"distance_from_the_lowest_site_Å": 8.4, "film's_bonds_changed_since_then": {"broken": {"Hf–O": 2}, "made": {"Hf–O": 1}}, "neighbours_Å": "O 1.99, O 2.04, O 2.45", "guest's_Bader_charge_e": 1.39, "cell's_moment_μB": 0, "lowest_empty_level": {"over_the_film's_valence_edge_eV": 3.19, "share_on_the_guest": 0.59}, "film's_strain_energy_eV": 2.51, "atoms_within_3.6_Å_of_the_guest_xyz": "O 0.73 1.84 -0.22; O 0.57 -0.14 -1.95; O -1.11 -1.82 -1.22; O 2.52 0.12 -0.22; Si 2.11 1.40 0.67; O 1.38 0.91 2.03; O -0.84 -0.44 2.62; Si 0.08 -1.69 -2.30; O -1.59 2.05 -1.38; Si 0.72 -0.23 3.02; Hf 0.02 1.77 -2.66; O -1.76 2.53 1.31; O 1.28 -2.64 -1.81; Si -2.03 -2.77 -0.28; Hf -0.54 3.44 0.17; O -3.01 -1.74 0.51; O 1.67 -1.53 2.77"}, "hops": [{"top_eV": 1.31, "neighbours_at_the_top_Å": "O 1.92, O 1.96", "next_site_eV": 0.55, "neighbours_there_Å": "O 1.85, O 1.99, O 2.02", "guest_moves_Å": 3.7, "film's_largest_move_Å": 0.9, "lesser_sites_passed": 8}, {"top_eV": 1.49, "neighbours_at_the_top_Å": "O 1.84, O 2.43, Si 2.74", "next_site_eV": 0.31, "neighbours_there_Å": "O 1.91, O 2.07, O 2.18", "guest_moves_Å": 4.6, "film's_largest_move_Å": 0.9, "lesser_sites_passed": 3}, {"top_eV": 1.99, "neighbours_at_the_top_Å": "O 2.00, O 2.01, O 2.32", "next_site_eV": 0.55, "neighbours_there_Å": "O 1.95, O 1.99, O 2.23", "guest_moves_Å": 4.8, "film's_largest_move_Å": 1.0, "lesser_sites_passed": 4}, {"top_eV": 2.35, "neighbours_at_the_top_Å": "O 1.91, O 1.94", "next_site_eV": 0.82, "neighbours_there_Å": "O 2.00, O 2.02, O 2.23", "guest_moves_Å": 5.0, "film's_largest_move_Å": 0.8, "lesser_sites_passed": 2}, {"top_eV": 2.48, "neighbours_at_the_top_Å": "O 1.84, O 2.10, O 2.14, Hf 2.83", "next_site_eV": 1.34, "neighbours_there_Å": "O 1.95, O 2.09, O 2.24, O 2.36", "guest_moves_Å": 4.6, "film's_largest_move_Å": 1.0, "lesser_sites_passed": 10}, {"top_eV": 2.51, "neighbours_at_the_top_Å": "O 1.99, O 2.04, O 2.45", "next_site_eV": 0.1, "neighbours_there_Å": "O 1.89, O 2.19, O 2.29", "guest_moves_Å": 4.6, "film's_largest_move_Å": 1.0, "lesser_sites_passed": 1}], "film's_bonds_changed_at_the_end": {"broken": {"Hf–O": 1}, "made": {"Hf–O": 1, "Si–O": 1}}, "lasting_change_in_the_film_eV": 0.02}}, "cell 2": {"search": "174 pulls and 7 bands met 73 sites and 15 converged saddles, in 6,131 force calls, of which the last 3,874 gained little or nothing.", "barrier_eV": {"r²SCAN": 2.34, "r²SCAN+rVV10": 2.31, "PBEsol": 2.07, "HSE06": 2.44, "DD-PBE0": 2.49}, "r²SCAN": {"lowest_site": {"film's_bonds_changed": {"broken": {"Hf–O": 1}}, "neighbours_Å": "O 1.96, O 2.00, O 2.10", "guest's_Bader_charge_e": 1.42, "cell's_moment_μB": 0, "highest_filled_level": {"over_the_film's_valence_edge_eV": -0.47, "share_on_the_guest": 0.4}, "film's_strain_energy_eV": 2.97, "atoms_within_3.6_Å_of_the_guest_xyz": "O -1.47 -0.92 -0.91; O -0.28 -1.48 1.32; O 1.08 -1.54 -0.94; O -1.93 1.72 -1.12; Hf -0.49 -2.82 -0.19; O -1.58 1.50 2.00; O 1.56 0.12 2.65; O 2.45 1.72 0.75; Si 1.02 -2.00 -2.49; O 1.00 3.15 -0.75; Hf -3.03 0.08 -1.55; Si 2.03 1.58 2.30; Hf 0.44 -1.42 3.24"}, "highest_top": {"distance_from_the_lowest_site_Å": 10.6, "film's_bonds_changed_since_then": {"made": {"Hf–O": 1}}, "neighbours_Å": "O 1.88, O 1.97", "guest's_Bader_charge_e": 1.34, "cell's_moment_μB": 0, "lowest_empty_level": {"over_the_film's_valence_edge_eV": 3.26, "share_on_the_guest": 0.49}, "film's_strain_energy_eV": 2.75, "atoms_within_3.6_Å_of_the_guest_xyz": "O 0.27 -0.25 -1.84; O 1.06 1.65 0.23; O 2.62 -0.31 0.09; O -0.12 -2.11 1.66; O -0.84 2.09 -1.50; O -1.09 0.20 2.52; Hf 1.06 1.84 -2.00; O -1.56 2.46 0.99; O -2.23 -2.13 -0.12; Hf 0.35 2.36 2.06; Hf -2.32 -1.38 1.72; Si 1.33 -1.07 -2.77; Si 2.86 -1.55 1.09; Si -1.94 2.83 -0.57; Si 0.59 -3.36 0.86; O -3.35 0.39 1.04; O -0.08 -3.53 -0.64"}, "hops": [{"top_eV": 0.88, "neighbours_at_the_top_Å": "O 1.86, O 1.91", "next_site_eV": 0.63, "neighbours_there_Å": "O 1.87, O 1.91", "guest_moves_Å": 2.4, "film's_largest_move_Å": 0.8, "lesser_sites_passed": 1}, {"top_eV": 1.1, "neighbours_at_the_top_Å": "O 1.84, O 2.26, O 2.45", "next_site_eV": 0.87, "neighbours_there_Å": "O 1.86, O 1.91", "guest_moves_Å": 1.0, "film's_largest_move_Å": 0.9, "lesser_sites_passed": 1}, {"top_eV": 1.97, "top_is": "a site with next to no barrier beside it", "neighbours_at_the_top_Å": "O 1.95, O 2.01, O 2.45", "next_site_eV": 1.22, "neighbours_there_Å": "O 1.91, O 1.96", "guest_moves_Å": 6.0, "film's_largest_move_Å": 0.7, "lesser_sites_passed": 6}, {"top_eV": 2.34, "neighbours_at_the_top_Å": "O 1.88, O 1.97", "next_site_eV": 2.0, "neighbours_there_Å": "O 1.94, O 1.97, O 1.99", "guest_moves_Å": 3.1, "film's_largest_move_Å": 0.6, "lesser_sites_passed": 1}], "film's_bonds_changed_at_the_end": {"made": {"Hf–O": 1}}, "lasting_change_in_the_film_eV": 0.0}}, "cell 3": {"search": "167 pulls and 4 bands met 56 sites and 12 converged saddles, in 5,652 force calls, of which the last 3,892 gained little or nothing.", "barrier_eV": {"r²SCAN": 2.15, "r²SCAN+rVV10": 2.14, "PBEsol": 2.02, "HSE06": 2.18, "DD-PBE0": 2.19}, "r²SCAN": {"lowest_site": {"film's_bonds_changed": "none", "neighbours_Å": "O 1.98, O 2.02, O 2.08", "guest's_Bader_charge_e": 1.4, "cell's_moment_μB": 0, "highest_filled_level": {"over_the_film's_valence_edge_eV": -0.02, "share_on_the_guest": 0.4}, "film's_strain_energy_eV": 2.69, "atoms_within_3.6_Å_of_the_guest_xyz": "O -0.32 1.26 -1.50; O 0.76 -1.20 -1.43; O -1.64 -1.21 -0.38; O 1.27 2.14 0.62; O 0.41 -2.14 2.10; O -2.86 0.77 0.87; Si -3.11 -0.61 0.08; Hf -0.76 -2.51 -1.79; Hf 0.30 0.34 -3.21; Hf 0.16 3.20 -0.61; O 2.24 0.64 -2.45; O 3.10 0.34 1.40; O 2.65 -2.18 0.77; Si 2.82 1.91 1.02"}, "highest_top": {"distance_from_the_lowest_site_Å": 11.4, "film's_bonds_changed_since_then": {"broken": {"Hf–O": 1}, "made": {"Hf–O": 1}}, "neighbours_Å": "O 1.89, O 1.93", "guest's_Bader_charge_e": 1.4, "cell's_moment_μB": 0, "lowest_empty_level": {"over_the_film's_valence_edge_eV": 3.16, "share_on_the_guest": 0.48}, "film's_strain_energy_eV": 2.6, "atoms_within_3.6_Å_of_the_guest_xyz": "O -1.75 0.43 0.58; O 0.04 -1.61 -1.05; O -1.39 0.48 -2.02; O 1.63 2.09 0.97; O -0.33 2.82 -0.79; O 0.89 -2.50 1.43; O 2.75 -1.07 -0.70; O 1.60 0.10 2.64; O 1.74 1.91 -1.68; Si -2.21 0.49 2.18; Si 1.24 2.86 -0.42; O -0.96 0.00 3.07; Hf -0.91 -1.41 -2.75; Hf 1.68 -2.82 -0.36; Hf -3.26 0.30 -0.96; O 0.61 0.05 -3.36; Hf -0.17 2.00 -2.85; Si 2.62 1.19 2.00; Hf 2.72 0.20 -2.31"}, "hops": [{"top_eV": 1.6, "neighbours_at_the_top_Å": "O 1.84, O 1.95", "next_site_eV": 0.19, "neighbours_there_Å": "O 1.90, O 2.02, O 2.04", "guest_moves_Å": 3.7, "film's_largest_move_Å": 1.2, "lesser_sites_passed": 2}, {"top_eV": 1.05, "neighbours_at_the_top_Å": "O 2.07, O 2.17, O 2.22", "next_site_eV": 0.61, "neighbours_there_Å": "O 1.97, O 2.09, O 2.31", "guest_moves_Å": 2.4, "film's_largest_move_Å": 1.0, "lesser_sites_passed": 1}, {"top_eV": 1.91, "neighbours_at_the_top_Å": "O 1.81, O 2.08", "next_site_eV": 0.66, "neighbours_there_Å": "O 1.95, O 1.95, O 2.09", "guest_moves_Å": 4.7, "film's_largest_move_Å": 0.7, "lesser_sites_passed": 1}, {"top_eV": 1.34, "neighbours_at_the_top_Å": "O 1.80, O 2.42", "next_site_eV": 1.03, "neighbours_there_Å": "O 1.85, O 1.97", "guest_moves_Å": 1.8, "film's_largest_move_Å": 0.8, "lesser_sites_passed": 1}, {"top_eV": 2.15, "neighbours_at_the_top_Å": "O 1.89, O 1.93", "next_site_eV": 1.64, "neighbours_there_Å": "O 1.91, O 1.95, O 2.00", "guest_moves_Å": 2.5, "film's_largest_move_Å": 1.4, "lesser_sites_passed": 2}], "film's_bonds_changed_at_the_end": {"broken": {"Hf–O": 3}, "made": {"Hf–O": 3}}, "lasting_change_in_the_film_eV": 0.0}}}, "run_times": ["further relaxations at one charge, in r²SCAN at the searches' cutoff, in our DFT code, 3 runs (109 atoms): 68 to 82 s each on one H100.", "a stretch of the search for hops, in r²SCAN at the searches' cutoff, in our DFT code, 4 runs (109 atoms): 362 to 805 s each on one H100.", "searches for saddles and their ends with a learned potential, and not DFT, 2 runs (109 atoms): 182 to 295 s each on one shared H100.", "saddles from proposed paths, in r²SCAN at the searches' cutoff, in our DFT code (109 atoms): 174 s on one H100.", "bands that could complete a lower chain, in r²SCAN at the searches' cutoff, in our DFT code, 2 runs (109 atoms): 45 to 53 s each on one H100.", "single points in r²SCAN, with the search for lower states, in our DFT code, 10 runs (108 to 109 atoms): 153 to 910 s each on 8 vCPUs (AMD EPYC 9755).", "single points in r²SCAN, then r²SCAN+rVV10, then PBEsol, with the search for lower states, in our DFT code, 7 runs (109 atoms): 177 to 233 s each on 8 vCPUs (AMD EPYC 9755).", "single points in HSE06, then DD-PBE0, with the search for lower states, in our DFT code, 7 runs (109 atoms): 17 to 33 s each on one H100.", "relaxations of the film with the guest taken out, in r²SCAN at the searches' cutoff, in our DFT code, 3 runs (108 atoms): 320 to 478 s each on 4 vCPUs (AMD EPYC 9755)."]}